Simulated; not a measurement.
{"formula": "Ni2In2Ga", "space_group": "Immm", "property": "orbital make-up of the electronic states", "method": {"name": "r²SCAN, with Löwdin's projections of the states", "program": "our DFT code", "known_error": "In our tests on 61 crystals, our DFT code and VASP agreed within 0.05 eV on a centre and 1 point on a share nine times in ten, but another choice of orbitals often changes a share by 10 to 60% of itself, and typically moves a centre by 0.1 eV, or by 0.3 for an early metal's d and 0.7 for a metal's p."}, "notes": ["Our DFT code projects the states on free atoms' orbitals, made orthogonal by Löwdin's method, and our own script averages over energy, so counts and shares are approximate.", "A shell's centre is the mean energy of the middle 80% of its filled states, over all its element's atoms, and its marks are the means around their 10% and 90% points. Its count includes its share of the bonds, so a formally empty shell has one too.", "Energies are from the Fermi level, and states are counted down to −12 eV, or −17 for In 5s, In 5p, Ga 4s and Ga 4p. A shell may have gaps between its marks, so its centre is a mean and needn't be a level. Weight in a distant band can pull a mark far out, and the centre too.", "Densities of states are of both spins, and are converged to about 5%, except beside narrow peaks and in dips. Those at the Fermi level are averaged over about 0.1 eV, so beside a steep edge they take in its tail.", "The rest of the states lies in shells that aren't named, such as most elements' outer s, or in no orbital, as between the atoms. Most metals' empty p shells aren't projected on, so their neighbours' counts and shares take in part of that weight.", "These states are calculated without spin–orbit coupling, which would split In 5p."], "structure": {"cell": {"a": 3.892, "b": 5.166, "c": 7.935}, "sites": [["Ni", "4g", 0, 0.2578, 0], ["In", "4i", 0, 0, 0.3034], ["Ga", "2b", 0, 0.5, 0.5]], "relaxed_in": "r²SCAN", "starting_structure": "a calculated one from the Alexandria database"}, "values": {"filled_shells": {"Ni 3d": {"electrons_per_atom": 8.9, "centre_eV": -2.05, "lower_mark_eV": -3.4, "upper_mark_eV": -1.0}, "In 5s": {"electrons_per_atom": 1.1, "centre_eV": -5.74, "lower_mark_eV": -9.5, "upper_mark_eV": -2.1}, "In 5p": {"electrons_per_atom": 2.1, "centre_eV": -3.89, "lower_mark_eV": -8.8, "upper_mark_eV": -0.8}, "Ga 4s": {"electrons_per_atom": 1.2, "centre_eV": -6.61, "lower_mark_eV": -10.0, "upper_mark_eV": -2.0}, "Ga 4p": {"electrons_per_atom": 2.2, "centre_eV": -4.42, "lower_mark_eV": -8.2, "upper_mark_eV": -1.2}}, "states_at_the_fermi_level_per_eV_per_atom": 0.4, "mean_states_per_eV_per_atom_in_ranges_from_the_fermi_level": {"−1.5 to 0 eV": 0.74, "−0.3 to 0 eV": 0.41, "0 to 0.3 eV": 0.36, "0 to 1.5 eV": 0.33}, "shares_at_the_fermi_level_percent": {"Ni 3d": 52, "In 5p": 23, "Ga 4p": 10, "In 5s": 6, "Ga 4s": 4, "the rest": 5}, "states_at_the_fermi_level_per_eV_per_atom_of_its_element": {"Ni 3d": 0.52, "In 5s": 0.062, "In 5p": 0.23, "Ga 4s": 0.073, "Ga 4p": 0.2}}, "ground_state": {"method": "r²SCAN", "program": "our DFT code", "energy_above_hull_meV_per_atom": 69, "magnetic_order": "none"}, "notes_on_the_results": {"notes": ["Within 1.5 eV of the Fermi level the density of states, per eV and atom and averaged over about 0.1 eV, is highest (1.33) at −1.15 eV. Within 1.5 eV of the Fermi level it is lowest (0.24) at +0.65 eV."]}, "run_times": {"this_property": ["Our DFT code, r²SCAN single point with density of states (5 atoms, 11×11×11 k-mesh, 21×21×21 k-mesh for the density of states): 27 s on 16 vCPUs (AMD EPYC)."]}}